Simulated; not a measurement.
{"formula": "Fr4RbHg3F12", "space_group": "Im-3m", "property": "electric field gradients and quadrupole couplings", "method": {"name": "r²SCAN", "program": "dft", "known_error": "These runs use the DFT code's usual PAW data, as the ground state did."}, "notes": ["The gradients are for atoms at rest. Vzz is the tensor's principal value of largest size. A coupling is the size of eQVzz/h, for the isotope's tabulated quadrupole moment Q (Stone, IAEA, INDC(NDS)-0833, 2021). A site's number counts its element's sites in the structure's order.", "Spin–orbit coupling is left out, which can move the gradients at and beside Hg. In our tests it moved some heavy elements' by next to nothing, and Bi's in Bi₂Se₃ by over half.", "We haven't compared a gradient at Fr and Hg with measurement, so the known error doesn't cover it.", "The gradients are those of the magnetic state, whose order, uneven filling of the orbitals or slight distortion can give a site a gradient or an asymmetry that the structure's symmetry forbids. Where it makes a site's atoms differ, the largest is given. An NQR line leaves out the hyperfine field of that order, which would split it.", "The remaining notes are on the crystal's structure and ground state.", "Nearly all the compounds of Fr from which the hull is built are copies of like elements' compounds, so a missing competing phase is likelier than usual.", "Without a U, r²SCAN can turn an insulating oxide or halide with moments into a metal.", "r²SCAN can give a metal moments that are too large, or that the real one lacks, and can choose the wrong order."], "caution": "Some of these results are doubtful; see the notes after them.", "structure": {"cell": {"a": 9.431}, "sites": [["Fr", "8c", 0.25, 0.25, 0.25], ["Rb", "2a", 0, 0, 0], ["Hg", "6b", 0, 0.5, 0.5], ["F", "12d", 0.25, 0, 0.5], ["F", "12e", 0.2774, 0, 0]], "relaxed_in": "r²SCAN", "starting_structure": "a guess, made by putting other elements into another crystal's structure, with its cell estimated from like compounds, by learned potentials and a fit to DFT's volumes"}, "values": {"sites": {"Fr": {"Vzz_1e21_V_per_m2": 10.7, "asymmetry": 0.0}, "Rb": {"Vzz_1e21_V_per_m2": 0.0}, "Hg": {"Vzz_1e21_V_per_m2": -15.5, "asymmetry": 0.0, "Vzz_axis": "along ⟨100⟩ (towards a neighbouring F)", "isotope": "201Hg", "quadrupole_coupling_size_MHz": 145, "highest_NQR_line_MHz": 72.7}, "F1": {"Vzz_1e21_V_per_m2": 11.9, "asymmetry": 0.0}, "F2": {"Vzz_1e21_V_per_m2": 12.9, "asymmetry": 0.0}}}, "ground_state": {"method": "r²SCAN", "program": "dft", "energy_above_hull_meV_per_atom": 0, "magnetic_order": "ferromagnetic", "kind_of_order_is_decided_in_this_method": false}, "notes_on_the_results": {"notes": ["Among the atoms of Hg, Vzz lies along 3 different directions.", "At Fr, F1 and F2, a coarser mesh of k-points may change the gradient by up to a quarter, or by 0.04 × 10²¹ V/m² where it is small.", "The remaining notes are on the crystal's structure and ground state.", "The ground state's Fermi level lies about 0.2 eV below a gap of about 2.7 eV, with 1 hole between them for every 20 atoms. A functional without exact exchange, or a high symmetry, can spread out a carrier that the real crystal traps."]}, "run_times": {"this_property": ["r²SCAN single point with electric field gradients (20 atoms, 8×8×8 k-mesh, spin-polarised): 3.0 min on 4 vCPUs (Intel Xeon).", "r²SCAN single point with electric field gradients on a coarser k-mesh as a check (20 atoms, 6×6×6 k-mesh, spin-polarised): 71 s on 4 vCPUs (Intel Xeon).", "Together these used 17 vCPU-minutes."]}}